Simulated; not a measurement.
{"formula": "La2O3", "space_group": "Ia-3", "property": "a calculation that gave no result", "of": "relaxed structure and ground state", "method": {"name": "r²SCAN", "program": "VASP 6.6.1", "in_general": "The crystal is relaxed with density functional theory in VASP, a plane-wave PAW code, using r²SCAN, a meta-GGA functional, with spin. DFT starts from a learned potential's guess (PET-MAD or PET-OMat) where that lies near the starting structure, and from the starting structure too where the guess goes far. A few collinear magnetic orders are tried wherever a moment survives, and the relaxation keeps the starting symmetry unless such an order lowers it. All this is at 0 K, for perfectly ordered crystals, without zero-point energy, spin–orbit coupling, a Hubbard U or long-range dispersion forces. VASP gives the energies, forces and stresses, and our own optimiser moves the atoms and the cell, with the stress corrected for the finite cutoff."}, "notes": ["Its times may leave out other runs that it had begun."], "structure": {"relaxed_in": null, "starting_structure": "a calculated one from the Materials Project", "before_relaxation": {"space_group": "Ia-3", "cell": {"a": 11.36}, "sites": [["La", "8a", 0, 0, 0], ["La", "24d", 0.2785, 0, 0.25], ["O", "48e", 0.1021, 0.1395, 0.6283]]}}, "notes_on_the_results": {"notes": ["The electrons did not reach self-consistency."]}, "run_times": {"this_calculation": ["The learned potential PET-MAD, first guess at the structure, which DFT may not use (40 atoms): 15 s on 4 vCPUs (AMD EPYC).", "VASP, r²SCAN single point, with its SCF unconverged, 2 runs (40 atoms, 2×2×2 k-mesh, spin-polarised, light settings): 3.9 to 4.2 h each on 4 vCPUs (AMD EPYC).", "VASP, check of an input that wasn't run, unfinished: 2 s on 4 vCPUs (AMD EPYC).", "Together these used 32 vCPU-hours."]}}